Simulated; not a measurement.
{"step": "CHCHCH* → C2H2* + CH*", "face": "IrSi(011)", "about": "Part of a network of reactions for the thermal atomic layer deposition of IrSi on itself. The slab was cut from the crystal at rev-vdW-DF2's lattice (a = 5.556, b = 3.295, c = 6.265 Å), and is 7.4 Å thick, with its lowest 50% of atoms held and Si outermost. In rev-vdW-DF2 it had the lowest surface energy, by only 1 to 3%, of 38 endings of 9 low-index faces that aren't polar, each in its smallest cell, at chemical potentials midway between those of the film's equilibria with its two neighbouring solids. In rev-vdW-DF2's tests of this slab with Cl, CO and an adatom, a finer k-mesh than the energies' moved an energy of adsorption by up to 0.03 eV (1.6%), and more held layers by 0.07 eV (4.1%), where the percentages are of those energies' mean size.", "method": "Plane-wave PAW DFT in our DFT code. rev-vdW-DF2 made the structures and vibrations, from starts that learned potentials proposed, and r²SCAN+rVV10, optB88-vdW and RPBE are single points on those structures. optB88-vdW is close kin to rev-vdW-DF2, so their agreement shows little, and RPBE has no dispersion, so it binds large fragments too weakly. A star marks what is adsorbed. Each fragment is alone in its cell on a clean face, where a film that grows is crowded and rough. Energies are electronic, with no zero-point energy unless they say so. The slab is Ir48Si48, with its lowest 48 atoms held, in a cell of 1.57 nm² by 22.5 Å, with a dipole correction. Its k-mesh is 2×2 shifted for structures and 2×2 shifted for energies, which are extrapolated from a Gaussian smearing of 0.2 eV. Each energy had a search for lower electronic states. rev-vdW-DF2's also tested for a magnet, and the other methods have spin only where it found one. Wavenumbers are with the slab held still, so by the reduced mass the stretch of a bond to one of its atoms is too low, by up to about half where that atom is much the lighter. Reactants and products are each at their lowest found, and apart, from runs that aren't among those timed here. Atoms count as bonded within 1.22 times the sum of their covalent radii plus 0.1 Å, and hollows of different stacking aren't told apart.", "search": "The learned potential PET-MAD began 18 scans and 40 guesses with the bonds half made, and refined the lowest, which it also tried at 24 other places. Another learned potential climbed from 32 copies of the lowest tops. DFT tried 4 of the lowest paths, and a lower one may exist. Moves between sites and conformers are taken to be faster than the step. One calculator jumped between all these structures, which is the likely cause of any warning on its trajectory's energy.", "known_errors": ["Against 15 barriers of small molecules on Ru, Rh, Ir and NiAl, derived from measurements (three are those of functionals that match molecular beams, one of them RPBE), the mean absolute error was 0.41 eV (46% of the mean size) in rev-vdW-DF2, 0.50 (55%) in r²SCAN+rVV10, 0.35 (39%) in optB88-vdW and 0.16 (18%) in RPBE. On average rev-vdW-DF2 put the 7 from the gas 0.56 eV (77%) too low, the 5 splittings on the surface 0.29 eV (31%) too low and the 3 recombinations 0.28 eV (22%) too high. In rev-vdW-DF2, 29 differences between them of over 0.2 eV (0.87 on average) were 58% off, and 86% had the right sign. So rev-vdW-DF2 missed our pass mark (0.2 eV and 25%, with differences under 50% off and 85% right in sign). RPBE met it. Trends between faces are barely tested. No measured case had a halogen, a precursor or a large ligand, or was on Mo or a silicide.", "A random 162 steps were searched again on PET-MAD alone, about three times as hard and from another seed. In rev-vdW-DF2 its top was over 0.1 eV lower (about 14% of a typical barrier) in 24, and that much higher in 11. Only 10 of the lower ones were converged saddles that lead to the products, and those were at most 0.5 eV lower.", "As a test of the program alone, VASP made r²SCAN+rVV10 single points on the same structures for 1099 steps of smaller fragments without spin. Its barriers differed from our DFT code's by a mean 0.004 eV (0.6% of their mean size), and by at most 0.03."], "outcome": "The top is a saddle that was converged on DFT's forces, with a negative curvature along its mode. DFT relaxations from its two sides gave the structures before and after it. Those could stop at 0.05 eV/Å, so either may be a shelf and no true minimum.", "top_above_the_reactants_eV": {"rev-vdW-DF2": 1.81, "r²SCAN+rVV10": 1.92, "optB88-vdW": 1.92, "RPBE": 2.03, "range": "0.22 eV, 11% of their mean size (0.11 eV without RPBE)"}, "reaction_energy_eV": {"rev-vdW-DF2": 1.19, "r²SCAN+rVV10": 1.2, "optB88-vdW": 1.24, "RPBE": 1.38, "range": "0.19 eV, 15% of their mean size (0.05 eV without RPBE)", "signs": "agree"}, "rates": {"about": "By transition-state theory, at kT/h over the highest in free energy of the top and the two sides, with no tunnelling, diffusion or count of equivalent paths. Where two fragments meet, a constant is per site, and is to be multiplied by both coverages. The adsorbate's atoms vibrate harmonically on a rigid slab, with imaginary modes and those under 50 cm⁻¹ raised to that, which understates the entropy of what is loosely bound.", "°C": [200, 300, 400], "forward": {"rev-vdW-DF2_zero_point_change_to_the_top_eV": -0.09, "rev-vdW-DF2_prefactor_over_the_top_at_300_°C_per_s": "3.9e+12", "log10_rate_constant_per_s": {"rev-vdW-DF2": [-5.7, -2.5, -0.2], "r²SCAN+rVV10": [-6.9, -3.5, -1.0], "optB88-vdW": [-6.9, -3.5, -1.0], "RPBE": [-8.0, -4.4, -1.8], "range": [2.3, 1.9, 1.6], "range_without_RPBE": [1.2, 1.0, 0.8]}}, "backward": {"rev-vdW-DF2_zero_point_change_to_the_top_eV": -0.03, "rev-vdW-DF2_prefactor_over_the_top_at_300_°C_per_s": "7.5e+12", "log10_rate_constant_per_s": {"rev-vdW-DF2": [6.5, 7.7, 8.5], "r²SCAN+rVV10": [5.5, 6.8, 7.7], "optB88-vdW": [5.9, 7.2, 8.1], "RPBE": [6.3, 7.5, 8.3], "range": [1.0, 0.9, 0.8], "range_without_RPBE": [1.0, 0.9, 0.8]}}}, "in_rev-vdW-DF2": {"apart": {"CHCHCH*": "C to 1 Si; C to 1 Ir and 1 Si", "CH*": "C to 2 Ir and 1 Si", "C2H2*": "C to 1 Ir and 1 Si (×2)"}, "along_the_path": {"before": {"eV_against_the_top_on_the_structures_mesh": -1.03, "parting_C1–C3_Å": 1.43, "bonded": "C to 2 Ir; C to 1 Ir; C to 1 Ir and 1 Si"}, "top": {"eV_against_the_top_on_the_structures_mesh": 0.0, "parting_C1–C3_Å": 2.01, "bonded": "C to 2 Ir and 1 Si; C to 1 Ir; C to 1 Ir and 1 Si"}, "after": {"eV_against_the_top_on_the_structures_mesh": -0.57, "parting_C1–C3_Å": 2.81, "bonded": "C to 2 Ir and 1 Si; C to 2 Ir; C to 1 Ir and 1 Si"}}, "at_the_top": {"bonds_to_the_slab_Å": {"C1–Si(s)": [1.89], "C1–Ir(s)": [2.11, 2.23], "C3–Ir(s)": [2.05], "C5–Si(s)": [1.89], "C5–Ir(s)": [2.27]}, "own_bonds_Å": {"C1–H2": 1.1, "C3–H4": 1.1, "C3–C5": 1.42, "C5–H6": 1.1}, "bader_charge_e": -1.56, "bader_charges_e": {"C1": -0.91, "H2": 0.1, "C3": -0.11, "H4": 0.05, "C5": -0.73, "H6": 0.04}, "work_function_eV": {"clean": 4.95, "with_it": 4.61}, "d_band_centre_of_the_bonded_atoms_when_clean_eV": -2.1, "largest_move_of_a_slab_atom_Å": 0.35, "wavenumbers_cm-1": "319i 302 349 382 470 475 548 627 663 784 864 932 1099 1178 1236 2979 3005 3032", "structure_Å": "C1 0.00 0.00 0.87; H2 0.03 -0.43 1.87; C3 1.92 0.46 1.23; H4 1.81 1.06 2.14; C5 3.05 -0.41 1.20; H6 3.73 -0.27 2.05; Ir(s) -0.53 -1.11 -0.85; Ir(s) 1.17 1.34 -0.47; Si(s) -1.35 1.19 0.28; Ir(s) 3.76 0.35 -0.82; Si(s) 3.44 -1.90 0.12"}}, "run_times": ["a search for a fragment's poses with the learned potential PET-MAD (102 atoms): 401 s on 16 vCPUs (AMD EPYC).", "a search for a step's saddles with the learned potential PET-MAD (102 atoms): 425 s on 16 vCPUs (AMD EPYC).", "rev-vdW-DF2 search for a saddle and its ends in our DFT code, with the learned potential PET-MAD choosing the steps, 2 runs (102 atoms): 438 to 1,936 s each on 16 vCPUs (AMD EPYC, Intel Xeon).", "rev-vdW-DF2 relaxation of a slab in our DFT code (96 atoms): 55 s on 16 vCPUs (AMD EPYC).", "rev-vdW-DF2 single point on a slab in our DFT code, with a search for lower electronic states, 3 runs (96 to 102 atoms): 24 to 241 s each on 16 vCPUs (AMD EPYC).", "r²SCAN+rVV10 single point on a slab in our DFT code, with a search for lower electronic states, 2 runs (96 to 102 atoms): 126 to 361 s each on 16 vCPUs (AMD EPYC, Intel Xeon).", "optB88-vdW single point on a slab in our DFT code, with a search for lower electronic states, 2 runs (96 to 102 atoms): 24 to 48 s each on 16 vCPUs (AMD EPYC).", "RPBE single point on a slab in our DFT code, with a search for lower electronic states, 2 runs (96 to 102 atoms): 22 to 71 s each on 16 vCPUs (AMD EPYC, Intel Xeon).", "searches for saddles and their ends with a learned potential, and not DFT (102 atoms): 20 s on one shared H100.", "rev-vdW-DF2 force constants of an adsorbate by finite differences in our DFT code (102 atoms): 620 s on 16 vCPUs (AMD EPYC)."]}